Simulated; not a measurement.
{"material": "Fd-3m HfW₂(100) on I4/mcm Fe₂B(001)", "family": "joints between two conductors", "design": {"substrate": "Fe2B", "film": "HfW2", "fit": 1}, "method": "One abrupt interface between two stoichiometric slabs in vacuum, at 0 K, with the film strained to the substrate. Indices are on the axes of each space group's standard setting. Each crystal was relaxed beforehand in r²SCAN+rVV10 in VASP. The learned potential PET-MAD ranked its faces and endings, and with D3 chose the arrangement, and but for magnetic metals and some other magnets set the film's thinning and inner displacements and each slab's far face, which DFT holds as they are. r²SCAN+rVV10 in our DFT code (PAW, 480 eV, dipole correction) relaxed up to 6 Å on each side of the interface, and the same atoms of each slab alone, for up to three pairs of endings. The values are those of the pair with the highest work of separation less the cost of its two cuts, which is the potential's less what the bare slabs gain in DFT.", "check_against_measurements": {"summary": "The works were compared with published values for 30 pairs. The 6 pairs of solid elements, whose values rest on estimated surface energies, were 0.27 J/m² off (root mean square), but the 24 of a metal on a carbide, nitride or boride, mostly measured as liquid drops and then raised by 28% (the median by which the solid metals' calculated surface energies exceed their liquids' measured surface tensions), were 1.3 J/m² too high on average, and their differences hardly beat predicting none (1.15 against 1.26 J/m²). The work functions of 41 faces, nearly all of elements, were 0.31 eV off, and 0.11 eV too low on average. Works between other compounds, and the distance, are unchecked. About a fifth of the library was added after this comparison: most of its magnets, ordered alloys and semimetals, every crystal of over 24 atoms, and those with Pr, Nd or a noble gas.", "properties": {"work of separation": {"bar": "missed, with an error in a change of 1.18 J/m², against a bar of 0.45 and 1.44 for predicting no change", "least_change_taken_as_resolved": "1.45 J/m²"}, "contact potential": {"bar": "missed, with an error in a change of 0.41 eV, against a bar of 0.30 and 0.82 for predicting no change", "least_change_taken_as_resolved": "0.45 eV"}}}, "warnings": ["Nothing tests how far the two crystals would react in time, or whether this interface could be grown. Other faces, endings or oxygen contents can give very different values."], "substrate": {"formula": "Fe2B", "space_group": "I4/mcm", "lattice_lengths_A": [5.081, 5.081, 4.226], "face": "(001)", "cells_in_the_ending": 1, "outer_planes_before_relaxing": "B₂, Fe₄ at 1.1 Å, B₂ at 2.1 Å", "on_the_relaxed_bare_face": "each element's outermost atom lies at a depth of 0.0 Å for B and 0.7 Å for Fe", "bare_work_function_eV": 5.46}, "film": {"formula": "HfW2", "space_group": "Fd-3m", "lattice_lengths_A": [7.558, 7.558, 7.558], "face": "(100)", "cells_in_the_ending": 1, "outer_planes_before_relaxing": "Hf, W₂ at 0.9 Å, Hf at 1.9 Å, W₂ at 2.8 Å", "on_the_relaxed_bare_face": "each element's outermost atom lies at a depth of 0.0 Å for Hf and 0.7 Å for W", "note": "The lattice lengths are the unstrained crystal's, and the bare levels the strained film's.", "bare_work_function_eV": 4.07}, "fit": "1 cell of HfW₂(100) on 1 of Fe₂B(001), with [01-1] along [010], in 25.8 Å² and 57 atoms; the film is strained by −4.9% and −4.9% in the plane and +4.8% along its normal", "values": {"work_of_separation_J_per_m2": 5.27, "shortest_distance_across_A": 2.26, "contact_potential_eV": -1.4}, "standard_errors": {"work_of_separation_J_per_m2": 0.06, "contact_potential_eV": 0.2, "shortest_distance_across_A": 0.03}, "definitions": {"work_of_separation_J_per_m2": "The energy to part the interface into two relaxed slabs, with the film still strained.", "shortest_distance_across_A": "The shortest distance between an atom of the substrate and one of the film.", "contact_potential_eV": "The film's work function less the substrate's, on the bare faces that join.", "standard_errors": "Rough allowances for tied endings, a field in a slab, charge in r²SCAN's bands or a semimetal's gap on the k-mesh. They aren't statistical, and leave out the method's own error."}, "search": ["the learned potential PET-MAD, with D3's dispersion, relaxed 48 placings of 6 pairs of endings, and has a work of separation of 6.15 J/m² for this one", "Fe₂B ends, before relaxing and in one cell of its face, in B₂, Fe₄ at 1.1 Å, B₂ at 2.1 Å", "HfW₂ ends, before relaxing and in one cell of its face, in Hf, W₂ at 0.9 Å, Hf at 1.9 Å, W₂ at 2.8 Å", "the potential has no spin, and was given Cr in place of Fe", "in the search, ferromagnetic Fe₂B kept its bulk's structure throughout"], "other_endings": ["in the same DFT with HfW₂ ending in W₂, Hf at 0.9 Å, W₂ at 1.9 Å, Hf at 2.8 Å, which ranks 0.01 J/m² behind: contact potential −1.19 eV and work of separation 5.27 J/m², with a bare work function of 4.28 eV for HfW₂ and W–B nearest across (its joined cell's furthest atom, of W, moved 0.21 Å)", "in the same DFT with Fe₂B ending in B, Fe₄ at 1.1 Å, B₂ at 2.1 Å (the cut goes through a plane of B₂, and leaves it partly filled, with B) and HfW₂ ending in W₂, Hf at 0.9 Å, W₂ at 1.9 Å, Hf at 2.8 Å, which ranks 0.51 J/m² behind: contact potential −1.00 eV and work of separation 5.16 J/m², with a bare work function of 5.28 eV for Fe₂B, a bare work function of 4.28 eV for HfW₂ and W–B nearest across (its joined cell's furthest atom, of Fe, moved 0.23 Å)", "another pair of endings ties with the first, in this ranking or in the potential's alone, so its values could have come first"], "bonding": "shortest distance across 2.26 Å (W–B, the film's atom first); contacts within 1.17 times their covalent radii and 0.7 Å of both atoms' shortest: W–B 15.5 per nm² at 2.26–2.52 Å, Hf–B 15.5 per nm² at 2.39–2.89 Å, Hf–Fe 11.6 per nm² at 2.53–2.77 Å, W–Fe 11.6 per nm² at 2.69–2.97 Å", "structure": {"cell_A": [[5.081, 0.0, 0.0], [0.0, 5.081, 0.0], [0.0, 0.0, 38.4]], "symbols": "Fe Fe Fe Fe B B Fe Fe Fe Fe B B Fe Fe Fe Fe B B Fe Fe Fe Fe B B Fe Fe Fe Fe B B Fe Fe Fe Fe B B W W Hf W W Hf W W Hf W W Hf W W Hf W W Hf W W Hf", "substrate_atoms": 36, "positions_from_the_learned_potential_A": [[1.69, 0.85, 6.63], [3.39, 4.23, 6.63], [4.23, 1.69, 6.63], [0.85, 3.39, 6.63], [0.0, 0.0, 7.69], [2.54, 2.54, 7.69], [4.23, 3.39, 8.74], [0.85, 1.69, 8.74], [1.69, 4.23, 8.74], [3.39, 0.85, 8.74], [2.54, 2.54, 9.8], [0.0, 0.0, 9.8], [1.69, 0.85, 10.86], [3.39, 4.23, 10.86], [4.23, 1.69, 10.86], [0.85, 3.39, 10.86], [0.0, 5.08, 11.91], [2.54, 2.54, 11.91], [4.23, 3.39, 12.97], [0.85, 1.69, 12.97], [1.69, 4.23, 12.97], [3.39, 0.85, 12.97], [2.54, 2.54, 14.03], [0.0, 5.08, 14.03], [1.69, 0.85, 15.08], [3.39, 4.23, 15.08], [4.23, 1.69, 15.08], [0.85, 3.39, 15.08], [0.0, 5.08, 16.14], [2.54, 2.54, 16.14], [4.23, 3.39, 17.2], [0.85, 1.69, 17.2], [1.69, 4.23, 17.2], [3.39, 0.85, 17.2], [2.54, 2.54, 18.25], [0.0, 5.08, 18.25], [4.11, 3.42, 31.76], [1.73, 3.42, 31.77], [2.92, 0.88, 30.84], [0.37, 4.69, 29.91], [0.38, 2.15, 29.9], [2.92, 3.42, 28.92], [1.64, 0.88, 27.92], [4.18, 0.88, 27.92], [0.37, 3.42, 26.94], [2.91, 2.15, 25.94], [2.91, 4.69, 25.94], [0.37, 0.88, 24.95], [4.18, 3.42, 23.97], [1.64, 3.41, 23.96], [2.91, 0.88, 22.96], [0.38, 4.71, 21.97], [0.38, 2.11, 22.01], [2.93, 3.44, 21.08], [1.65, 0.8, 19.71], [4.11, 0.96, 19.86], [0.47, 3.29, 19.46]], "relaxed_positions_A": [[1.69, 0.85, 6.63], [3.39, 4.23, 6.63], [4.23, 1.69, 6.63], [0.85, 3.39, 6.63], [0.0, 0.0, 7.69], [2.54, 2.54, 7.69], [4.23, 3.39, 8.74], [0.85, 1.69, 8.74], [1.69, 4.23, 8.74], [3.39, 0.85, 8.74], [2.54, 2.54, 9.8], [0.0, 0.0, 9.8], [1.69, 0.85, 10.86], [3.39, 4.23, 10.86], [4.23, 1.69, 10.86], [0.85, 3.39, 10.86], [0.0, 5.08, 11.91], [2.54, 2.54, 11.91], [4.23, 3.39, 12.97], [0.85, 1.69, 12.97], [1.69, 4.23, 12.97], [3.39, 0.85, 12.97], [2.54, 2.55, 14.05], [0.01, 5.09, 13.97], [1.68, 0.84, 15.09], [3.41, 4.29, 15.07], [4.27, 1.69, 15.08], [0.83, 3.44, 15.11], [0.04, 5.13, 16.21], [2.55, 2.56, 15.97], [4.13, 3.47, 17.16], [0.99, 1.76, 17.22], [1.8, 4.19, 17.27], [3.42, 0.99, 17.25], [2.66, 2.45, 18.63], [0.09, 5.16, 18.02], [4.04, 3.31, 31.75], [1.66, 3.31, 31.76], [2.85, 0.77, 30.83], [0.31, 4.58, 29.9], [0.31, 2.04, 29.89], [2.85, 3.31, 28.91], [1.58, 0.76, 27.91], [4.12, 0.76, 27.91], [0.31, 3.31, 26.93], [2.85, 2.03, 25.93], [2.85, 4.58, 25.93], [0.31, 0.76, 24.94], [4.12, 3.3, 23.95], [1.57, 3.3, 23.95], [2.84, 0.76, 22.93], [0.29, 4.56, 21.94], [0.3, 1.98, 21.97], [2.82, 3.28, 21.05], [1.57, 0.71, 19.76], [4.05, 0.74, 19.86], [0.28, 3.18, 19.35]], "largest_force_eV_per_A": 0.075}, "run_times": ["structure search with the learned potential PET-MAD and D3 (57 atoms): 161 s on 16 vCPUs (AMD EPYC).", "r²SCAN+rVV10 relaxation of a slab in our DFT code, 7 runs (21 to 57 atoms): 46 to 1,018 s each on 16 vCPUs (AMD EPYC, Intel Xeon).", "r²SCAN+rVV10 single point of a slab in our DFT code, 7 runs (21 to 57 atoms): 21 to 709 s each on 16 vCPUs (AMD EPYC)."]}